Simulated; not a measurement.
{"formula": "Sr4GaSn3", "space_group": "Pmm2", "property": "relaxed structure and formation energy", "method": {"name": "r²SCAN", "program": "dft", "known_error": "On alloys and other crystals with few anions or none in our tests, it missed measured formation enthalpies by 0.05 eV per atom and volumes by 1.5% on average. Its competing phases and elements may have used any of our builds. Put on one zero, their energies agreed within 0.13 meV per atom in nine of ten, but about one magnetic run in fifty ended in another state."}, "notes": ["A learned potential took the relaxation's first steps, and DFT finished it. No distortion of lower symmetry was looked for, except any that an order of spins or orbitals brings, so the crystal may be unstable against one.", "The values with spin–orbit coupling rest on a further run, with no atom moved. All the others leave it out.", "The hull is built from a list of measured and predicted phases of these elements, in the same method. Most of those were relaxed by a learned potential and then loosely by DFT, which in a few left the potential's cell as it was.", "The states at the Fermi level are averaged over about 0.1 eV.", "A label such as Sr1 counts that element's sites, in the structure's order.", "The formation energy is relative to fcc Sr (ferromagnetic in r²SCAN, unlike the real metal; the moments lower that metal by about 8 meV per Sr atom), α-Ga and grey Sn.", "Our list of phases has no other structure of this formula, so none was compared.", "The relaxed crystal is itself among the listed phases, one from the Materials Project.", "r²SCAN puts grey tin, the reference for Sn, about 0.1 eV per atom too far below white tin, the metal (against the real difference in Mehl et al., arXiv:2010.07168). So a metal's formation energy can be about 0.1 eV too high for each Sn atom, as our fit to measured intermetallics also finds, with a wide scatter. That changes its energy above the hull only where elemental Sn is a competing phase."], "structure": {"cell": {"a": 4.531, "b": 4.996, "c": 12.02}, "sites": [["Sr", "1a", 0, 0, 0], ["Sr", "1b", 0, 0.5, 0.4898], ["Sr", "1c", 0.5, 0, 0.7189], ["Sr", "1d", 0.5, 0.5, 0.2235], ["Ga", "1a", 0, 0, 0.2833], ["Sn", "1b", 0, 0.5, 0.7807], ["Sn", "1c", 0.5, 0, 0.4268], ["Sn", "1d", 0.5, 0.5, 0.9354]], "relaxed_in": "r²SCAN", "before_relaxation": {"source": "a calculated one from the Materials Project", "space_group": "Pmm2", "cell": {"a": 4.599, "b": 4.987, "c": 12.118}, "sites": [["Sr", "1a", 0, 0, 0], ["Sr", "1b", 0, 0.5, 0.4958], ["Sr", "1c", 0.5, 0, 0.7228], ["Sr", "1d", 0.5, 0.5, 0.2255], ["Ga", "1a", 0, 0, 0.2868], ["Sn", "1b", 0, 0.5, 0.7831], ["Sn", "1c", 0.5, 0, 0.4321], ["Sn", "1d", 0.5, 0.5, 0.9385]]}}, "values": {"formation_energy_eV_per_atom": -0.738, "energy_above_hull_meV_per_atom": 15, "cohesive_energy_eV_per_atom": 3.21, "band_gap_eV": 0.0, "states_at_fermi_level_per_eV_per_atom": 0.27, "unenhanced_sommerfeld_coefficient_mJ_per_K2_per_mol_of_atoms": 0.63, "density_g_per_cm3": 4.74, "volume_Å3_per_atom": 34.01, "magnetic_order": "none", "formation_energy_with_spin_orbit_eV_per_atom": -0.74, "band_gap_with_spin_orbit_eV": 0.0, "states_at_fermi_level_with_spin_orbit_per_eV_per_atom": 0.27, "dimensions_of_bonding": 3, "is_polar": true, "nearest_neighbours_Å": {"Ga–Sn": 2.85, "Sn–Sn": 2.93, "Sr–Ga": 3.4, "Sr–Sn": 3.45}, "neighbours": {"Sr1": "1 Ga at 3.40 Å, 6 Sn (4 at 3.46 and 2 at 3.63 Å) and 6 Sr (2 at 4.07 and 4 at 4.31 Å)", "Sr2": "5 Sn (4 at 3.46 and 1 at 3.50 Å), 2 Ga at 3.52 Å and 6 Sr (2 at 3.92 and 4 at 4.35 Å)", "Sr3": "7 Sn (4 at 3.45, 1 at 3.51 and 2 at 3.61 Å) and 6 Sr (2 at 4.07 and 4 at 4.35 Å)", "Sr4": "4 Ga at 3.45 Å, 3 Sn (1 at 3.46 and 2 at 3.49 Å) and 6 Sr (2 at 3.92 and 4 at 4.31 Å)", "Ga": "2 Sn at 2.85 Å (105° apart) and 7 Sr (1 at 3.40, 4 at 3.45 and 2 at 3.52 Å)", "Sn1 and Sn3": "2 Sn at 2.93 Å (101° apart) and 7 Sr at 3.45 to 3.63 Å", "Sn2": "2 Ga at 2.85 Å (105° apart) and 7 Sr (4 at 3.46, 2 at 3.49 and 1 at 3.51 Å)"}, "lowest_mixture_of_other_formulas": [{"formula": "Sr3Ga2Sn2", "space_group": "Immm", "share_of_atoms": 0.438, "formation_energy_eV_per_atom": -0.716, "structure_is_by_analogy": true}, {"formula": "SrSn", "space_group": "Cmcm", "share_of_atoms": 0.375, "formation_energy_eV_per_atom": -0.795, "structure_is_from": "the Materials Project"}, {"formula": "Sr2Sn", "space_group": "Pnma", "share_of_atoms": 0.188, "formation_energy_eV_per_atom": -0.753, "structure_is_from": "the Materials Project"}], "energy_above_that_mixture_meV_per_atom": 15}, "notes_on_the_results": {"notes": ["No moments survive from a start with parallel spins."]}, "run_times": {"relaxation_and_ground_state": ["The learned potential PET-MAD, first guess at the structure, which DFT may not use (8 atoms): 13 s on 4 vCPUs (AMD EPYC).", "r²SCAN single point, 4 runs (8 atoms): from 21 s (120 k-points, light settings) to 37 s (120 k-points, spin-polarised, light settings) on 4 vCPUs (Intel Xeon), summing to 1.9 min.", "r²SCAN relaxation (8 atoms, 128 k-points, 5 steps): 40 s on 4 vCPUs (AMD EPYC).", "r²SCAN single point with band energies (8 atoms, 168 k-points, bands at 177 k-points): 17 s on 16 vCPUs (AMD EPYC).", "r²SCAN single point with density of states (8 atoms, 72 k-points, 576-point k-mesh for the density of states): 49 s on 4 vCPUs (AMD EPYC 7R32).", "r²SCAN+SOC single point with density of states (8 atoms, 72 k-points, 576-point k-mesh for the density of states): 39 s on 16 vCPUs (AMD EPYC).", "Together these used 30 vCPU-minutes."]}}